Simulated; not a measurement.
{"formula": "CaBr4", "space_group": "P-1", "property": "Bader charges", "method": {"name": "r²SCAN+rVV10, with Bader's analysis of the density", "program": "our DFT code", "known_error": "In our tests on over 100 crystals, our DFT code's and VASP's mean charges of an element differed by 0.01 e in the median, and by about 0.3 e at most, in perchlorates, where our DFT code's match a calculation with all the electrons."}, "notes": ["Sites are numbered by element in the order of the structure's list, and are given only where an element's atoms differ by 0.05 e or more.", "A Bader charge is not an oxidation state: in a salt it's usually smaller, and in an alloy it also counts how the atoms share the space.", "Our own script averages the atoms' charges, and gives any maximum of the density on a bond between two like atoms of a non-metal or metalloid to those atoms.", "The remaining notes are on the crystal's structure and ground state.", "The gap of a halide in r²SCAN+rVV10 is typically 25 to 35% too narrow, by our tests."], "values": {"mean_charges_e": {"Ca": 1.57, "Br": -0.39}, "charges_of_unlike_sites_e": {"Br1": -0.07, "Br2": -0.55, "Br3": -0.73, "Br4": -0.23}, "mean_basin_volumes_Å3": {"Ca": 14.0, "Br": 34.7}}, "structure": {"cell": {"a": 5.564, "b": 7.809, "c": 7.986, "alpha": 69.92, "beta": 86.03, "gamma": 69.92}, "sites": [["Ca", "2i", 0.1508, 0.1742, 0.1101], ["Br", "2i", 0.0973, 0.658, 0.6086], ["Br", "2i", 0.2194, 0.5088, 0.1624], ["Br", "2i", 0.2805, 0.9713, 0.854], ["Br", "2i", 0.3837, 0.8122, 0.4222]], "relaxed_in": "r²SCAN+rVV10", "starting_structure": "a calculated one from the Alexandria database"}, "ground_state": {"method": "r²SCAN+rVV10", "program": "our DFT code", "energy_above_hull_meV_per_atom": 16, "magnetic_order": "none"}, "run_times": {"this_property": ["Our DFT code, r²SCAN+rVV10 single point with Bader charges (10 atoms, 140 k-points): 14 s on 16 vCPUs (Intel Xeon)."]}}